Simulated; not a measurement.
{"formula": "Ta2Ir2InSb", "space_group": "I-42d", "property": "Mössbauer parameters", "of": {"nucleus": "121Sb"}, "method": {"name": "r²SCAN", "program": "dft", "known_error": "In our tests its isomer shifts missed 16 measured ones by 0.5 mm/s on average, and its quadrupole couplings missed 83 measured ones of various elements, three of them Sb's, by 10% in the median."}, "notes": ["The parameters are for atoms at rest. Velocities are for the γ ray of 37.13 keV. The coupling is eQVzz, for the ground level's tabulated quadrupole moment Q of −543 mb (Stone, IAEA, INDC(NDS)-0833, 2021).", "The isomer shift is against InSb, from the density at the nucleus by a straight line that is fitted to the measured shifts of 16 sites. In our tests that line put InSb itself at +0.47 mm/s, and not at zero. How well it ranks similar crystals hasn't been tested.", "Spin–orbit coupling is left out, which can move the gradients at and beside Ta, Ir, In and Sb. In our tests it moved some heavy elements' by next to nothing, and Bi's in Bi₂Se₃ by over half.", "The remaining notes are on the crystal's structure and ground state.", "In an intermetallic compound, boride, carbide or silicide of a transition metal, the gap in r²SCAN can be too wide as well as too narrow."], "structure": {"cell": {"a": 6.189, "c": 12.402}, "sites": [["Ta", "8c", 0, 0, 0.2462], ["Ir", "8d", 0.2588, 0.25, 0.125], ["In", "4a", 0, 0, 0], ["Sb", "4b", 0, 0, 0.5]], "relaxed_in": "r²SCAN", "starting_structure": "a calculated one from the Open Quantum Materials Database"}, "values": {"sites": {"Sb": {"isomer_shift_mm_per_s": 3.18, "quadrupole_coupling_mm_per_s": -0.47, "Vzz_1e21_V_per_m2": 1.08, "asymmetry": 0, "Vzz_axis": "along c"}}}, "ground_state": {"method": "r²SCAN", "program": "dft", "energy_above_hull_meV_per_atom": 0, "magnetic_order": "none"}, "notes_on_the_results": {"notes": ["By Löwdin's projections, Sb's valence shell holds 1.51 s and 3.54 p electrons, of which the p orbital along the axis of Vzz holds 1.18 electrons, and the two across it 1.18 each on average. These counts move charge from anions to cations, so they compare only between sites with like neighbours, and to about 0.03 electron. In our tests an imbalance of under 0.2 electron followed the gradient poorly. In a few test crystals an s electron was worth about −19 mm/s of shift, and a p electron +1."]}, "run_times": {"this_property": ["r²SCAN single point with electric field gradients (12 atoms, 144 k-points): 18 s on 4 vCPUs (AMD EPYC).", "r²SCAN single point (12 atoms, 144 k-points): 25 s on 4 vCPUs (AMD EPYC).", "Together these used 2.9 vCPU-minutes."]}}